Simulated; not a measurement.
{"formula": "K5Pr4Si4O16F", "space_group": "I-4", "property": "electric field gradients and quadrupole couplings", "method": {"name": "r²SCAN", "program": "our DFT code", "known_error": "In our tests on 74 crystals, 83 quadrupole couplings of various elements lay typically 10% from the measured ones, and within 25% four times in five, though small ones can be far off."}, "notes": ["The gradients are for atoms at rest. Vzz is the tensor's principal value of largest size. A coupling is the size of eQVzz/h, for the isotope's tabulated quadrupole moment Q (Stone, IAEA, INDC(NDS)-0833, 2021). A site's number counts its element's sites in the structure's order.", "Any hyperfine field from the 4f moments of Pr is left out.", "The remaining notes are on the crystal's structure and ground state.", "Pr is calculated as trivalent, with its 4f electrons held in the core, so their moment and levels are left out. Its PAW file is pslibrary's, regenerated with an added f projector that was set by agreement with VASP.", "Pr's filled 4f level can really lie above the anions' bands, and narrow the gap greatly.", "The gap in r²SCAN is usually too narrow, unless a real 4f level lies inside it."], "caution": "Some of these results are doubtful; see the notes after them.", "structure": {"cell": {"a": 12.409, "c": 5.521}, "sites": [["K", "2a", 0, 0, 0], ["K", "8g", 0.0924, 0.3975, 0.5003], ["Pr", "8g", 0.1177, 0.8156, 0.4827], ["Si", "8g", 0.1042, 0.2453, 0.991], ["O", "8g", 0.0357, 0.2057, 0.7539], ["O", "8g", 0.0507, 0.1973, 0.2389], ["O", "8g", 0.116, 0.3764, 0.0046], ["O", "8g", 0.1997, 0.7737, 0.0538], ["F", "2b", 0, 0, 0.5]], "relaxed_in": "r²SCAN", "starting_structure": "a calculated one from the Materials Project"}, "values": {"sites": {"K1": {"Vzz_1e21_V_per_m2": -0.88, "asymmetry": 0.0, "Vzz_axis": "along c (towards a neighbouring F)", "isotope": "39K", "quadrupole_coupling_size_MHz": 1.29, "highest_NQR_line_MHz": 0.645}, "K2": {"Vzz_1e21_V_per_m2": -0.83, "asymmetry": 0.22, "Vzz_axis": "at 27° to its shortest bond (to O)", "isotope": "39K", "quadrupole_coupling_size_MHz": 1.21, "highest_NQR_line_MHz": 0.609}, "Pr": {"Vzz_1e21_V_per_m2": null}, "Si": {"Vzz_1e21_V_per_m2": 0.95, "asymmetry": 0.28}, "O1": {"Vzz_1e21_V_per_m2": 3.86, "asymmetry": 0.37, "isotope": "17O", "quadrupole_coupling_size_MHz": 2.39, "highest_NQR_line_MHz": 0.7}, "O2": {"Vzz_1e21_V_per_m2": 4.07, "asymmetry": 0.5, "isotope": "17O", "quadrupole_coupling_size_MHz": 2.52, "highest_NQR_line_MHz": 0.724}, "O3": {"Vzz_1e21_V_per_m2": 3.72, "asymmetry": 0.35, "isotope": "17O", "quadrupole_coupling_size_MHz": 2.3, "highest_NQR_line_MHz": 0.674}, "O4": {"Vzz_1e21_V_per_m2": 2.78, "asymmetry": 0.62, "isotope": "17O", "quadrupole_coupling_size_MHz": 1.72, "highest_NQR_line_MHz": 0.485}, "F": {"Vzz_1e21_V_per_m2": -3.28, "asymmetry": 0.0}}}, "ground_state": {"method": "r²SCAN", "program": "our DFT code", "energy_above_hull_meV_per_atom": 0, "magnetic_order_without_4f_moments": "none"}, "notes_on_the_results": {"notes": ["In 10²¹ V/m², Vzz comes out as +9.78 (asymmetry 0.93) at Pr. That isn't given as a value, since the 4f electrons are frozen as a round shell, which leaves out their own gradient.", "Where the asymmetry is near 1, Vzz's sign and axis say little."]}, "run_times": {"this_property": ["Our DFT code, r²SCAN single point with electric field gradients (30 atoms, 81 k-points): 16 s on 16 vCPUs (AMD EPYC)."]}}